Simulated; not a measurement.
{"formula": "NiPdB", "space_group": "P2_1/m", "property": "orbital make-up of the electronic states", "method": {"name": "r²SCAN, with Löwdin's projections of the states", "program": "our DFT code", "known_error": "In our tests on 61 crystals, our DFT code and VASP agreed within 0.05 eV on a centre and 1 point on a share nine times in ten, but another choice of orbitals often changes a share by 10 to 60% of itself, and typically moves a centre by 0.1 eV, or by 0.3 for an early metal's d and 0.7 for a metal's p."}, "notes": ["Our DFT code projects the states on free atoms' orbitals, made orthogonal by Löwdin's method, and our own script averages over energy, so counts and shares are approximate.", "A shell's centre is the mean energy of the middle 80% of its filled states, over all its element's atoms, and its marks are the means around their 10% and 90% points. Its count includes its share of the bonds, so a formally empty shell has one too.", "Energies are from the Fermi level, and states are counted down to −12 eV, or −17 for B 2p. A shell may have gaps between its marks, so its centre is a mean and needn't be a level. Weight in a distant band can pull a mark far out, and the centre too.", "Densities of states are of both spins, and are converged to about 5%, except beside narrow peaks and in dips. Those at the Fermi level are averaged over about 0.1 eV, so beside a steep edge they take in its tail.", "The rest of the states lies in shells that aren't named, such as most elements' outer s, or in no orbital, as between the atoms. Most metals' empty p shells aren't projected on, so their neighbours' counts and shares take in part of that weight."], "structure": {"cell": {"a": 4.006, "b": 2.998, "c": 5.326, "beta": 99.91}, "sites": [["Ni", "2e", 0.1752, 0.25, 0.154], ["Pd", "2e", 0.2769, 0.25, 0.6476], ["B", "2e", 0.6406, 0.25, 0.0356]], "relaxed_in": "r²SCAN", "starting_structure": "a calculated one from the Alexandria database"}, "values": {"filled_shells": {"Ni 3d": {"electrons_per_atom": 8.8, "centre_eV": -2.36, "lower_mark_eV": -4.8, "upper_mark_eV": -0.9}, "Pd 4d": {"electrons_per_atom": 9.2, "centre_eV": -3.35, "lower_mark_eV": -5.6, "upper_mark_eV": -1.2}, "B 2p": {"electrons_per_atom": 2.6, "centre_eV": -5.78, "lower_mark_eV": -9.9, "upper_mark_eV": -1.9}}, "states_at_the_fermi_level_per_eV_per_atom": 0.45, "mean_states_per_eV_per_atom_in_ranges_from_the_fermi_level": {"−1.5 to 0 eV": 0.98, "−0.3 to 0 eV": 0.47, "0 to 0.3 eV": 0.39, "0 to 1.5 eV": 0.34}, "shares_at_the_fermi_level_percent": {"Ni 3d": 41, "Pd 4d": 27, "B 2p": 17, "the rest": 15}, "states_at_the_fermi_level_per_eV_per_atom_of_its_element": {"Ni 3d": 0.56, "Pd 4d": 0.36, "B 2p": 0.23}}, "ground_state": {"method": "r²SCAN", "program": "our DFT code", "energy_above_hull_meV_per_atom": 83, "magnetic_order": "none"}, "notes_on_the_results": {"notes": ["Within 1.5 eV of the Fermi level the density of states, per eV and atom and averaged over about 0.1 eV, is highest (2.07) at −1.45 eV. It stays above half of that from −2.98 to −0.78 eV, which reaches beyond those 1.5 eV. Within 1.5 eV of the Fermi level it is lowest (0.29) at +1.25 eV."]}, "run_times": {"this_property": ["Our DFT code, r²SCAN single point with density of states (6 atoms, 756 k-points, 4,862-point k-mesh for the density of states): 30 s on 16 vCPUs (Intel Xeon)."]}}